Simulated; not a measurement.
{"formula": "La4PTe2Se", "space_group": "P2/m", "property": "electric field gradients and quadrupole couplings", "method": {"name": "r²SCAN+rVV10", "program": "dft", "known_error": "In our tests on 74 crystals, 83 quadrupole couplings of various elements lay typically 10% from the measured ones, and within 25% four times in five, though small ones can be far off."}, "notes": ["The gradients are for atoms at rest. Vzz is the tensor's principal value of largest size. A coupling is the size of eQVzz/h, for the isotope's tabulated quadrupole moment Q (Stone, IAEA, INDC(NDS)-0833, 2021). A site's number counts its element's sites in the structure's order.", "Spin–orbit coupling is left out, which can move the gradients at and beside Te. In our tests it moved some heavy elements' by next to nothing, and Bi's in Bi₂Se₃ by over half."], "caution": "Some of these results are doubtful; see the notes after them.", "values": {"sites": {"La1": {"Vzz_1e21_V_per_m2": -3.42, "asymmetry": 0.18, "Vzz_axis": "towards a neighbouring P", "isotope": "139La", "quadrupole_coupling_size_MHz": 17.1, "highest_NQR_line_MHz": 3.64}, "La2": {"Vzz_1e21_V_per_m2": 3.27, "asymmetry": 0.06, "Vzz_axis": "along its bonds to Se and Te", "isotope": "139La", "quadrupole_coupling_size_MHz": 16.3, "highest_NQR_line_MHz": 3.49}, "P": {"Vzz_1e21_V_per_m2": 0.26, "asymmetry": 0.97}, "Te1": {"Vzz_1e21_V_per_m2": 1.74, "asymmetry": 0.64}, "Te2": {"Vzz_1e21_V_per_m2": 2.25, "asymmetry": 0.32}, "Se": {"Vzz_1e21_V_per_m2": -0.62, "asymmetry": 0.33}}}, "structure": {"cell": {"a": 7.608, "b": 4.37, "c": 7.803, "beta": 108.74}, "sites": [["La", "2m", 0.2496, 0, 0.7792], ["La", "2n", 0.2299, 0.5, 0.2166], ["P", "1a", 0, 0, 0], ["Te", "1f", 0, 0.5, 0.5], ["Te", "1g", 0.5, 0, 0.5], ["Se", "1e", 0.5, 0.5, 0]], "relaxed_in": "r²SCAN+rVV10", "starting_structure": "a calculated one from the Alexandria database"}, "ground_state": {"method": "r²SCAN+rVV10", "program": "dft", "energy_above_hull_meV_per_atom": 0, "magnetic_order": "none"}, "notes_on_the_results": {"notes": ["At P, Te1, Te2 and Se, a coarser mesh of k-points may change the gradient by up to a quarter, or by 0.04 × 10²¹ V/m² where it is small.", "Where the asymmetry is near 1, Vzz's sign and axis say little."]}, "run_times": {"this_property": ["r²SCAN+rVV10 single point with electric field gradients, 2 runs (8 atoms): 23 s (784 k-points) and 42 s (1,620 k-points) on 16 vCPUs (AMD EPYC)."]}}